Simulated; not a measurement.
{"formula": "NbPdAl", "space_group": "Cmcm", "property": "orbital make-up of the electronic states", "method": {"name": "r²SCAN, with Löwdin's projections of the states", "program": "our DFT code", "known_error": "In our tests on 61 crystals, our DFT code and VASP agreed within 0.05 eV on a centre and 1 point on a share nine times in ten, but another choice of orbitals often changes a share by 10 to 60% of itself, and typically moves a centre by 0.1 eV, or by 0.3 for an early metal's d and 0.7 for a metal's p."}, "notes": ["Our DFT code projects the states on free atoms' orbitals, made orthogonal by Löwdin's method, and our own script averages over energy, so counts and shares are approximate.", "A shell's centre is the mean energy of the middle 80% of its filled states, over all its element's atoms, and its marks are the means around their 10% and 90% points. Its count includes its share of the bonds, so a formally empty shell has one too.", "Energies are from the Fermi level, and states are counted down to −12 eV, or −17 for Nb 4d and Al 3p. A shell may have gaps between its marks, so its centre is a mean and needn't be a level. Weight in a distant band can pull a mark far out, and the centre too.", "Densities of states are of both spins, and are converged to about 5%, except beside narrow peaks and in dips. Those at the Fermi level are averaged over about 0.1 eV, so beside a steep edge they take in its tail.", "The rest of the states lies in shells that aren't named, such as most elements' outer s, or in no orbital, as between the atoms. Most metals' empty p shells aren't projected on, so their neighbours' counts and shares take in part of that weight."], "structure": {"cell": {"a": 3.436, "b": 13.23, "c": 4.106}, "sites": [["Nb", "4c", 0, 0.2481, 0.25], ["Pd", "4c", 0, 0.9224, 0.25], ["Al", "4c", 0, 0.5769, 0.25]], "relaxed_in": "r²SCAN", "starting_structure": "a calculated one from the Alexandria database"}, "values": {"filled_shells": {"Nb 4d": {"electrons_per_atom": 4.3, "centre_eV": -2.29, "lower_mark_eV": -4.8, "upper_mark_eV": -0.5}, "Pd 4d": {"electrons_per_atom": 9.2, "centre_eV": -3.95, "lower_mark_eV": -5.5, "upper_mark_eV": -2.2}, "Al 3p": {"electrons_per_atom": 2.2, "centre_eV": -3.57, "lower_mark_eV": -6.9, "upper_mark_eV": -0.7}}, "states_at_the_fermi_level_per_eV_per_atom": 0.55, "mean_states_per_eV_per_atom_in_ranges_from_the_fermi_level": {"−1.5 to 0 eV": 0.57, "−0.3 to 0 eV": 0.56, "0 to 0.3 eV": 0.58, "0 to 1.5 eV": 0.41}, "shares_at_the_fermi_level_percent": {"Nb 4d": 53, "Al 3p": 17, "Pd 4d": 15, "the rest": 15}, "states_at_the_fermi_level_per_eV_per_atom_of_its_element": {"Nb 4d": 0.88, "Pd 4d": 0.25, "Al 3p": 0.28}}, "ground_state": {"method": "r²SCAN", "program": "our DFT code", "energy_above_hull_meV_per_atom": 52, "magnetic_order": "none"}, "notes_on_the_results": {"notes": ["Within 1.5 eV of the Fermi level the density of states, per eV and atom and averaged over about 0.1 eV, is highest (0.77) at the lower end of that range. Within 1.5 eV of the Fermi level it is lowest (0.19) at +1.15 eV."]}, "run_times": {"this_property": ["Our DFT code, r²SCAN single point with density of states (6 atoms, 1,089 k-points, 6,400-point k-mesh for the density of states): 26 s on 16 vCPUs (AMD EPYC)."]}}